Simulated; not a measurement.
{"formula": "NaCu2NpCl8", "space_group": "P-1", "property": "effective masses", "method": {"name": "r²SCAN+rVV10 without spin–orbit coupling or phonons, as the bare bands' conductivity masses, averaged over each edge's carriers at 300 K", "program": "The DFT code and BoltzTraP2 26.3.1"}, "notes": ["A carrier's mass is the harmonic mean over directions.", "The distance to the next band is the least at one k-point, among the states within 0.1 eV of the edge.", "A density-of-states mass is that of one band with both spins which would hold as many carriers.", "The moments are held in their order, which a real crystal may have lost at 300 K. Another order, even of nearly the same energy, can halve or double a heavy mass.", "In reality an actinide's 5f bands are much changed by spin–orbit coupling and by correlation, which are left out, so the figures for any edge that is made of them are only a rough guide.", "Coordinates of k are in the reciprocal axes of the conventional cell.", "The remaining notes are on the crystal's structure and ground state.", "r²SCAN binds monovalent Cu in halides too weakly against divalent Cu and the metal, by 0.3 to 0.5 eV for each Cu atom in our tests against measurement. So it makes the real CuCl, CuBr and CuI unstable, and halides with less Cu too stable.", "A partly filled 5f shell has several states in r²SCAN, and a calculation can end in one that is up to 0.1 eV per atom above the lowest, with another gap and another ranking of the magnetic orders.", "The ground state's moments on neptunium are the spins alone, without the orbital moments that spin–orbit coupling brings. The real moments on neptunium, and their order, may be quite different, or they may vanish.", "r²SCAN puts the filled 5f levels of neptunium too high and the empty ones too low, so the real gap may be much wider than r²SCAN's, as it was by 1.5 to 2 eV in our tests of three dioxides.", "r²SCAN+rVV10 can choose the wrong magnetic order, or give one to a crystal that really has none."], "caution": "Some of these results are doubtful; see the notes after them.", "values": {"electron_mass_mₑ": 8.9, "electron_masses_by_direction_mₑ": {"at 15° from b": 4.6, "at 16° from the normal to the bc plane": 9.9, "normal to the ab plane": 48}, "electron_density_of_states_mass_mₑ": 4.3, "effective_density_of_conduction_states_at_300_K_per_cm3": 2.2e+20, "conduction_bottom_at": "zone-boundary point k = (0, 0.5, 0)", "distance_to_the_next_conduction_band_of_its_spin_eV": 0.83, "distance_to_the_conduction_bottom_of_the_other_spin_eV": 1.45, "hole_mass_mₑ": 5.9, "hole_masses_by_direction_mₑ": {"at 10° from the normal to the bc plane": 3.1, "at 5° from [01−1]": 7.6, "at 21° from [011]": 16}, "hole_density_of_states_mass_mₑ": 3.3, "effective_density_of_valence_states_at_300_K_per_cm3": 1.5e+20, "valence_top_at": "zone-boundary point k = (0.5, 0.5, 0.5)", "distance_to_the_next_valence_band_of_its_spin_eV": 0.15, "distance_to_the_valence_top_of_the_other_spin_eV": 0.55}, "structure": {"cell": {"a": 6.201, "b": 6.475, "c": 8.12, "alpha": 71.95, "beta": 89.78, "gamma": 76.03}, "sites": [["Na", "1a", 0, 0, 0], ["Cu", "2i", 0.4551, 0.3561, 0.1702], ["Np", "1b", 0, 0, 0.5], ["Cl", "2i", 0.1033, 0.2313, 0.6783], ["Cl", "2i", 0.1033, 0.2593, 0.2003], ["Cl", "2i", 0.4087, 0.7433, 0.5513], ["Cl", "2i", 0.4354, 0.7297, 0.0672]], "relaxed_in": "r²SCAN+rVV10", "starting_structure": "a calculated one from the Alexandria database"}, "ground_state": {"method": "r²SCAN+rVV10", "program": "dft", "energy_above_hull_meV_per_atom": 39, "magnetic_order": "ferrimagnetic"}, "notes_on_the_results": {"notes": ["The gap of these bands, 0.29 eV, is well under HSE06's, 0.89, so their edges may be other states than the real ones, or have other shapes."], "on_the_method": {"known_error": "We have no test on magnets or on bands as narrow as its electrons' and holes', whose masses depend strongly on the functional, and whose real carriers often hop as small polarons."}}, "run_times": {"this_property": ["r²SCAN+rVV10 single point with band energies, 4 runs (12 atoms, 140 k-points, spin-polarised): from 2.5 min (bands at 100 k-points) to 4.0 min (bands at 308 k-points) on 16 vCPUs (Intel Xeon), summing to 14 min.", "BoltzTraP2, band interpolation and Boltzmann transport (12 atoms, 5 bands, 368 irreducible k-points): 6 s on 4 vCPUs (AMD EPYC).", "Together these used 3.6 vCPU-hours."]}}